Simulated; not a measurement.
{"formula": "Cs2Li14Pb3O14", "space_group": "Immm", "property": "Seebeck coefficient against doping and temperature", "of": {"carriers": "electrons"}, "method": {"name": "Boltzmann equation at a constant relaxation time, on r²SCAN's bands with spin–orbit coupling", "program": "The DFT code and BoltzTraP2 26.3.1", "known_error": "In our only tests with gaps over 1 eV in r²SCAN, on three oxides and TiCoSb, whose gaps reach 2.2 eV, it fell short of all 14 measured coefficients, typically by a third."}, "notes": ["BoltzTraP2 interpolated the bands from 94 k-points that symmetry leaves distinct, and misses further points near the edges by about 4 meV.", "Each mass is that of one parabolic band with as many electrons and the same conductivity or Seebeck coefficient.", "The values without an axis are for grains of all orientations side by side.", "While one sign of carrier conducts, the coefficient depends on how the relaxation time changes with energy, and not on its length. The second set of values has scattering in proportion to the density of states, which in doped crystals missed measurements by more, nearly always falling short, and sometimes had the wrong sign.", "The highest power factor is sought among the dopings of 10¹⁷ to 10²¹ per cm³ that give the coefficient the carriers' own sign, and leave the Fermi level within 0.5 eV of the gap.", "Doping only moves the Fermi level in the static crystal's bands, which is crude at 10²¹ per cm³. Phonon drag and polarons are left out, and whether the crystal can be so doped or so heated isn't calculated.", "The remaining notes are on the crystal's structure and ground state.", "The gap in r²SCAN is typically 20 to 30% too narrow, by our tests."], "values": {"net_doping_per_cm3": [1e+18, 1e+19, 1e+20, 1e+21], "seebeck_coefficient_microvolt_per_K": {"300 K": [-429, -237, -84, -22], "600 K": [-523, -326, -148, -40], "900 K": [-579, -382, -195, -56]}, "seebeck_coefficient_with_scattering_by_density_of_states_microvolt_per_K": {"300 K": [-374, -187, -48, 10], "600 K": [-464, -269, -95, 8], "900 K": [-516, -319, -133, 1]}, "seebeck_coefficient_by_axis_microvolt_per_K": {"a": {"300 K": [-431, -239, -86, -28], "600 K": [-527, -331, -154, -52], "900 K": [-588, -390, -205, -71]}, "b": {"300 K": [-427, -234, -81, -5], "600 K": [-517, -321, -141, -10], "900 K": [-568, -370, -181, -18]}, "c": {"300 K": [-427, -235, -82, -23], "600 K": [-520, -324, -146, -39], "900 K": [-576, -379, -192, -51]}}, "conductivity_over_relaxation_time_1e18_per_ohm_m_s": {"300 K": [0.045, 0.45, 4.1, 25], "600 K": [0.041, 0.41, 3.8, 24], "900 K": [0.037, 0.37, 3.5, 22]}, "conductivity_over_relaxation_time_by_axis_1e18_per_ohm_m_s": {"a": {"300 K": [0.061, 0.61, 5.7, 41], "600 K": [0.057, 0.57, 5.4, 39], "900 K": [0.053, 0.53, 5.0, 37]}, "b": {"300 K": [0.039, 0.39, 3.5, 16], "600 K": [0.035, 0.35, 3.1, 15], "900 K": [0.03, 0.3, 2.8, 13]}, "c": {"300 K": [0.036, 0.35, 3.2, 19], "600 K": [0.032, 0.32, 2.9, 18], "900 K": [0.028, 0.28, 2.6, 16]}}, "fermi_level_above_the_conduction_band_bottom_eV": {"300 K": [-0.06, 0.0, 0.12, 0.43], "600 K": [-0.18, -0.06, 0.09, 0.42], "900 K": [-0.33, -0.15, 0.06, 0.4]}, "conductivity_mass_in_electron_masses": {"300 K": [0.62, 0.63, 0.69, 1.1], "600 K": [0.68, 0.69, 0.74, 1.2], "900 K": [0.76, 0.76, 0.81, 1.3]}, "seebeck_mass_in_electron_masses": {"300 K": [0.6, 0.61, 0.63, 0.72], "600 K": [0.63, 0.63, 0.65, 0.67], "900 K": [0.65, 0.65, 0.66, 0.63]}, "highest_power_factor_over_relaxation_time_1e10_W_per_m_K2_s": {"300 K": 3.2, "600 K": 8.4, "900 K": 14}, "doping_at_that_power_factor_per_cm3": {"300 K": 4e+19, "600 K": 1e+20, "900 K": 2e+20}, "seebeck_coefficient_at_that_power_factor_microvolt_per_K": {"300 K": -135, "600 K": -138, "900 K": -152}, "gap_of_these_bands_eV": 2.53}, "structure": {"cell": {"a": 7.323, "b": 7.994, "c": 12.95}, "sites": [["Cs", "4e", 0.2665, 0, 0], ["Li", "4g", 0, 0.3432, 0], ["Li", "8l", 0, 0.3543, 0.2683], ["Li", "16o", 0.2273, 0.3451, 0.1352], ["Pb", "2c", 0.5, 0.5, 0], ["Pb", "4i", 0, 0, 0.2298], ["O", "4f", 0.2056, 0.5, 0], ["O", "8l", 0, 0.1847, 0.3722], ["O", "8l", 0, 0.2208, 0.1318], ["O", "8m", 0.2908, 0, 0.2506]], "relaxed_in": "r²SCAN", "starting_structure": "a calculated one from the Materials Cloud three-dimensional crystals database, as copied in the data set Massive Atomic Diversity"}, "ground_state": {"method": "r²SCAN", "program": "dft", "energy_above_hull_meV_per_atom": 0, "magnetic_order": "none"}, "notes_on_the_results": {"notes": ["The bands have a gap of 2.53 eV, against a gap of 2.51 eV without spin–orbit coupling.", "Within 0.3 eV of their bottom, the conduction bands have minima at Γ (one valley)."]}, "run_times": {"this_property": ["r²SCAN+SOC single point with band energies, 3 runs (33 atoms, 32 k-points): from 25 s (bands at 27 k-points) to 83 s (bands at 89 k-points) on 16 vCPUs, summing to 2.7 min.", "BoltzTraP2, band interpolation and Boltzmann transport (33 atoms, 25 bands, 94 irreducible k-points): 10 s on 4 vCPUs (AMD EPYC).", "BoltzTraP2, band interpolation and search for valleys (33 atoms, 25 bands, 94 irreducible k-points): 4 s on 4 vCPUs (AMD EPYC).", "Together these used 45 vCPU-minutes."]}}